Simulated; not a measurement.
{"formula": "Y2O3", "space_group": "Ia-3", "property": "point defect", "of": {"defect": "As on Y's site", "site": ["Y", "8a", 0, 0, 0]}, "method": {"name": "DD-RSH-CAM supercell at one k-point, with the atoms relaxed from where r²SCAN left them after a search in PBEsol, and corrected for its size, with r²SCAN's changes of energy in a larger supercell of 160 atoms", "program": "VASP 6.6.1, with our DFT code for the band gap and the permittivities, and pydefect 0.10.1 for the correction", "known_error": "This sort of defect wasn't checked systematically, but donors' levels deeper than 0.1 eV were 0.4 eV from measured ones on average, and anion vacancies' 0.2 eV; those tests had no larger supercell and no relaxation in the hybrid. This method failed a later check on impurities of many sorts, though it would have passed without the cases in Ge. It missed 6 of 24 measured levels, and we allowed at most a fifth. With each missed one put at a band edge, it was off by 19% of the gap on average, and a guess of mid-gap by 28%. That leaves out 82 more, which it hadn't settled or hadn't been run for. Of the 17 in hosts other than Ge it missed 3, and was off by 14%, against that guess's 25%."}, "notes": ["Only the nearest neighbours are listed, so longer bonds may be left out. An element's sites are numbered in the order in which the structure lists them.", "In our tests on nine oxides of Zn, Cd or main-group metals, DD-RSH-CAM's gap was always wider than the measured one, by 0.7 eV on average. So this gap may be too wide, and levels may lie nearer one edge or both than is given.", "The remaining notes are on the crystal's structure and ground state.", "The gap in r²SCAN is typically 20 to 30% too narrow, by our tests."], "caution": "The crystal's structure or ground state is in some doubt; see the notes after the results.", "structure": {"cell": {"a": 10.61}, "sites": [["Y", "8a", 0, 0, 0], ["Y", "24d", 0.2826, 0, 0.25], ["O", "48e", 0.0983, 0.1408, 0.6299]], "relaxed_in": "r²SCAN", "starting_structure": "a measured one from the Crystallography Open Database"}, "values": {"host_band_gap_eV": 7.06, "stable_charges": [2, 0, -2], "transition_levels": [{"charges": "+2/0", "above_valence_band_eV": 3.45, "below_conduction_band_eV": 3.61}, {"charges": "0/-2", "above_valence_band_eV": 5.56, "below_conduction_band_eV": 1.49}]}, "ground_state": {"method": "r²SCAN", "program": "our DFT code", "energy_above_hull_meV_per_atom": 0, "magnetic_order": "none"}, "notes_on_the_results": {"notes": ["Charges from +2 to −2 were calculated, in a supercell of 80 atoms whose images lie 10.6 Å apart. There, at one mean-value k-point, away from Γ, VASP relaxed 56 defect structures with PBEsol, and then, with r²SCAN, the best at each charge that the defect held. A relaxation stops, often at its first step in the second functional, once it is predicted to gain under 4 meV more in the first or 8 meV in the second, and that gain is counted. One that runs out of steps may have up to 50 meV left. The size correction (after Kumagai and Oba) uses a static permittivity of 12.8. Each of two sites of Y had its own search through the charges. The numbers here are for the site Y1, on which the defect costs least in r²SCAN, to within 0.05 eV, at a charge of 0.", "VASP then relaxed the perfect cell and five of the defect's structures in DD-RSH-CAM, on the same lattice. The perfect cell's atoms moved by up to 0.02 Å, which gained 0.07 eV, and the defect's structures were given the same moves beforehand. The valence-band top is the perfect cell's highest level, moved by r²SCAN's step from its k-point to the true top, and the gap of 7.1 eV is DD-RSH-CAM's by our DFT code. DD-RSH-CAM's share of exact exchange falls from 100% at short range to 27% at long range, which is the inverse of the crystal's electronic permittivity, and is half way between at 0.3 Å.", "With r²SCAN, VASP also relaxed the states that are stable or nearly so in a larger supercell, of 160 atoms whose images lie 15.0 Å apart, and corrected them likewise. That changed their energies by −0.05 eV at +2, −0.08 eV at +1, +0.03 eV at 0, 0.00 eV at −1 and −0.05 eV at −2. DD-RSH-CAM wasn't run in that cell, and its energies at those charges are given the same changes.", "As the Fermi level rises through the gap, the defect's charge goes from +2 to 0, then −2. (+2/0) lies 3.45 eV above the valence-band top and 3.61 eV below the conduction-band bottom. It takes more than one electron at once (negative U), and there the charge +1 lies 0.63 eV higher. (0/−2) lies 5.56 eV above the valence-band top and 1.49 eV below the conduction-band bottom. It takes more than one electron at once (negative U), and there the charge −1 lies 0.67 eV higher.", "Counting from the valence-band top, the study from r²SCAN's energies, in HSE06's gap of 5.7 eV, has (+2/0) at 2.49 eV; (0/−2) at 4.38 eV. That puts (+2/0) 3.17 eV and (0/−2) 1.28 eV below HSE06's conduction-band bottom.", "At a charge of +2, it has 6 O at 1.88 Å, where Y had 6 O at 2.28 Å. At a charge of 0, it has 3 O at 1.82 Å, where Y had 6 O at 2.28 Å (of which 3 O are now 2.89 to 3.00 Å away), and lies 0.5 Å off the site. At a charge of −2, it has 3 O at 2.13 Å, where Y had 6 O at 2.28 Å (of which 3 O are now 3.26 Å away), and lies 1.0 Å off the site.", "The defect's own relaxation in DD-RSH-CAM gained 0.11 eV at +2, 0.47 eV at +1, 0.23 eV at 0, 0.05 eV at −1 and 0.03 eV at −2.", "The levels on the other site are only for information, and are from r²SCAN's energies in the first supercell, counted from HSE06's valence-band top. On Y2 it costs 0.07 eV more in mid-gap, and has (+2/0) at 2.32 eV; (0/−2) at 4.11 eV; (−2/−4) at 5.07 eV.", "The functionals r²SCAN, HSE06 and DD-RSH-CAM agree that this defect can turn positive (a donor level) or negative (an acceptor level), and that it is stable at a charge of +2, 0 and −2. A level counts here however deep it is, and needn't dope the crystal. Of the levels that can be compared, (+2/0) differs most: r²SCAN, HSE06 and DD-RSH-CAM put it 44%, 43% and 49% of the way up their gaps, and differ by 6% of the gap. These results aren't independent: each hybrid starts from r²SCAN's structures and spins and tries no other charge, and r²SCAN takes HSE06's band edges.", "Across a series of dopants on Y's site in this crystal, r²SCAN, HSE06 and DD-RSH-CAM mostly agree on the trend of the levels that all three give as values. Among 10 dopants, 11 pairs of those levels have the same charges and lie at least 5% of the gap apart in some functional, and all three put 9 of these pairs in the same order. That leaves out any level that one of them doesn't settle, on which they may agree less. On whether a dopant can turn positive, negative, both or neither anywhere in the gap, they agree for 6 of the 8 whose stable charges all three give.", "The remaining notes are on the crystal's structure and ground state.", "Only estimates put some other structures of this formula higher, so one may still be lower. They rest partly on a stored DFT result in ABINIT's r²SCAN, shifted by a fit to the scale of our DFT code's r²SCAN, and partly on structures that a learned potential relaxed, and DFT didn't."]}, "run_times": {"this_property": ["Our DFT code, r²SCAN DFPT permittivity and Born charges with their ground state (40 atoms, 3×3×3 k-mesh, further k-points of its own for the field's response): 73 s on 4 vCPUs (AMD EPYC 9R45).", "Our DFT code, RPA@r²SCAN dielectric matrix at one q-point with its ground state (40 atoms, 1 k-point, 2,492 empty bands, 100 eV screening cutoff): 53 s on 16 vCPUs (AMD EPYC).", "Our DFT code, DD-RSH-CAM single point (40 atoms, 2×2×2 k-mesh): 71 s on 16 vCPUs (AMD EPYC).", "Our DFT code, DD-RSH-CAM's screened stand-in single point with band energies (40 atoms, 2×2×2 k-mesh, bands at 2 k-points): 2.0 min on 16 vCPUs (AMD EPYC).", "Our DFT code, r²SCAN single point (40 atoms, 3×3×3 k-mesh): 11 s on 4 vCPUs (Intel Xeon 6975P-C).", "Our DFT code, HSE06 single point with band energies (40 atoms, 2×2×2 k-mesh, bands at 2 k-points): 1.7 min on 16 vCPUs (AMD EPYC).", "Our DFT code, r²SCAN single point with band energies (40 atoms, 32 k-points, bands at 4 k-points): 79 s on 4 vCPUs (AMD EPYC 7R43).", "Our DFT code, r²SCAN DFPT Γ-point phonons, permittivity and Born charges with their ground state (40 atoms, 3×3×3 k-mesh, further k-points of its own for the field's response): 6 s on one H100 GPU.", "pydefect, finite-size charge corrections, 60 runs: 2 to 3 s each on 4 vCPUs, summing to 2.4 min.", "Its runs, timed or not, include those on the perfect crystal, and the semilocal search for the defect's structures."]}}